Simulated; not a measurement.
{"formula": "Ni6InSi", "space_group": "P4/mmm", "property": "altermagnetism and spin splitting", "method": {"name": "r²SCAN", "program": "dft", "known_error": "Its classing of a given order agreed with a second analysis for all 137 antiferromagnets in our tests, so it is as sure as the calculated order and structure."}, "caution": "The crystal's structure or ground state is in some doubt; see the notes after the results.", "values": {"is_altermagnet": false, "largest_spin_moment_within_a_sphere_μB": 0.45}, "structure": {"cell": {"a": 3.603, "c": 7.099}, "sites": [["Ni", "1a", 0, 0, 0], ["Ni", "1b", 0, 0, 0.5], ["Ni", "4i", 0, 0.5, 0.2736], ["In", "1c", 0.5, 0.5, 0], ["Si", "1d", 0.5, 0.5, 0.5]], "relaxed_in": "r²SCAN", "starting_structure": "a calculated one, made by putting other elements into a structure from the Materials Project or the Crystallography Open Database and relaxing it with the learned potential PET-OMat"}, "ground_state": {"method": "r²SCAN", "program": "dft", "energy_above_hull_meV_per_atom": 39, "magnetic_order": "antiferromagnetic", "kind_of_order_is_decided_in_this_method": false}, "notes_on_the_results": {"notes": ["In the calculated order, spins are parallel out to 3.60 Å, and opposed in all of the Ni3–Ni3 pairs at 3.88 Å and in none at 4.10 Å. An element's sites are numbered as they come in the structure. The real crystal's pattern can be another.", "It isn't an altermagnet, since a translation takes one spin's atoms to the other's, which makes the two spins' bands the same at every k-point. None of the orders that were searched is one.", "The remaining notes are on the crystal's structure and ground state.", "The magnetic order is undecided, since the lowest states are too close to rank with confidence. DFT often gives a metal weak moments that the real one lacks, so this one's may not be real."]}}